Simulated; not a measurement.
{"formula": "ZnInGaO4", "space_group": "R3m", "property": "a dopant's or impurity's charge states, levels and formation energy", "of": {"defect": "F on O's site", "site": ["O", "3a", 0, 0, 0.3553]}, "series": ["Guests on O's site in ZnInGaO4 (R3m)", "F on O's site in different crystals"], "results": {"r²SCAN": {"method": {"name": "r²SCAN supercell at one k-point, searched from several starting structures in PBEsol, corrected for its size, and set against HSE06's band edges, with the energies of the states that are stable or nearly so from a larger supercell of 175 atoms", "program": "VASP 6.6.1 for the supercells and the alignment of the band edges, and our DFT code for the host's permittivities, gap in HSE06 and competing phases, with our own scripts for the search, the relaxations and the size correction", "known_error": "As it's run here, 16 levels of single donors were 0.12 eV from measured ones on average, or 39% of their mean depth. It gave no value for 4 more, which may be the harder ones. The tests of the method as it's run here weren't blind: the calculation, and our rules for which values count, were refined after results on those cases had been seen, though nothing was fitted to them. With earlier builds and no larger supercell, a blind test missed our pass mark on 20 donors, whose depths were 0.15 eV from measured ones on average (75% of the mean depth). Formation energies were checked only for 8 interstitial 3d metals in Si, and were 0.43 eV (16%) from measured ones on average, and mostly too low.", "formation_energies": "They are VASP's, all lowered by 0.11 eV, which is our DFT code's difference from it on single points at a charge of +1, each with its own elements. That is because VASP's PAW files here are lighter."}, "values": {"host_band_gap_in_HSE06_eV": 3.03, "stable_charges": [1, 0], "further_charges_may_be_stable": true, "transition_levels": [{"charges": "+1/0", "rests_on": "a hydrogen-like model with r²SCAN's band mass", "above_valence_band_eV": 3.0, "below_conduction_band_eV": 0.03, "kind": "shallow donor"}], "formation_energy_with_fermi_level_at_valence_band_top_eV": {"+1": -2.79, "0": 0.21}, "formation_energy_with_fermi_level_in_mid_gap_eV": -1.27, "growth_for_these_energies": {"favours_the_defect": "most", "chemical_potentials_from_elements_at_0_K_eV": {"F": -3.83, "O": -3.07}, "in_equilibrium_with": ["the phases into which the crystal would decompose, in its place", "solid InO from Alexandria", "solid In₂O₃ from the Materials Project", "solid InOF from the Materials Project"]}}, "bader_charges": {"method": "Bader's partition of r²SCAN's density in our DFT code, on VASP's structures and spins, in units of e. They are usually much smaller than formal charges.", "by_the_cell's_charge": {"+1": {"guest": -0.8, "atom_that_it_replaces": -1.31, "nearest_neighbours": [{"element": "Zn", "count": 3, "mean_charge": 1.34, "in_the_perfect_crystal": 1.32}, {"element": "Ga", "count": 1, "mean_charge": 1.99, "in_the_perfect_crystal": 1.99}]}}}, "second_code": {"method": "Our DFT code repeated the stable states in r²SCAN as single points on VASP's structures and spins, with its own PAW files and its own energies of the elements. It then searched each for a lower electronic state, with the spin free and the atoms held. The structures, the band edges, any change in a larger supercell and any hydrogen-like estimate are taken from the first calculation, so those aren't checked.", "formation_energy_from_the_elements_in_mid_gap": {"VASP_eV": -1.91, "dft_eV": -2.03, "difference_as_percent": -5.9}, "search_by_charge": {"+1": "It found no state more than 0.05 eV lower."}}}, "HSE06": {"method": {"name": "HSE06 supercell at one k-point, with the atoms relaxed from where r²SCAN left them after a search in PBEsol, and corrected for its size, with r²SCAN's changes of energy in a larger supercell of 175 atoms", "program": "Our DFT code, after the semilocal runs in VASP 6.6.1, with our own scripts for the search, the relaxations and the size correction", "known_error": "As it's run here, 19 levels of single donors were 0.10 eV from measured ones on average, or 32% of their mean depth. It gave no value for 1 more, which may be the harder ones. The tests of the method as it's run here weren't blind: the calculation, and our rules for which values count, were refined after results on those cases had been seen, though nothing was fitted to them. With an earlier build of VASP, no larger supercell and the atoms held, a blind test missed our pass mark on 20 donors, whose depths were 0.13 eV from measured ones on average (59% of the mean depth)."}, "values": {"host_band_gap_eV": 3.06, "stable_charges": [1, 0], "further_charges_may_be_stable": true, "transition_levels": [{"charges": "+1/0", "rests_on": "a hydrogen-like model with r²SCAN's band mass", "above_valence_band_eV": 3.03, "below_conduction_band_eV": 0.03, "kind": "shallow donor"}]}}, "DD-RSH-CAM": {"method": {"name": "DD-RSH-CAM supercell at one k-point, with the atoms relaxed from where r²SCAN left them after a search in PBEsol, and corrected for its size, with r²SCAN's changes of energy in a larger supercell of 175 atoms", "program": "Our DFT code, after the semilocal runs in VASP 6.6.1, with our own scripts for the search, the relaxations and the size correction", "known_error": "As it's run here, 20 levels of single donors were 0.15 eV from measured ones on average, or 50% of their mean depth, and mostly too deep. The tests of the method as it's run here weren't blind: the calculation, and our rules for which values count, were refined after results on those cases had been seen, though nothing was fitted to them. With an earlier build of VASP, no larger supercell and the atoms held, a blind test missed our pass mark on 17 donors, whose depths were 0.19 eV from measured ones on average (79% of the mean depth)."}, "values": {"host_band_gap_eV": 4.49, "stable_charges": [1, 0], "further_charges_may_be_stable": true, "transition_levels": [{"charges": "+1/0", "rests_on": "a hydrogen-like model with r²SCAN's band mass", "above_valence_band_eV": 4.46, "below_conduction_band_eV": 0.03, "kind": "shallow donor"}]}}}, "agreement": "The functionals r²SCAN, HSE06 and DD-RSH-CAM agree that this defect can turn positive (a donor level), and that it is stable at a charge of +1 and 0. A level counts here however deep it is, and needn't dope the crystal. Further charges may be stable in each. The one level that can be compared is (+1/0): r²SCAN, HSE06 and DD-RSH-CAM make it shallow by the same hydrogen-like model, and differ by under 1% of the gap. These results aren't independent: the hybrids start from r²SCAN's structures and spins, or from each other's, and try no other charge, and r²SCAN takes HSE06's band edges.", "formation_energy_from_the_elements_in_mid_gap": {"about": "The guest comes from its element at 0 K, and any atom that it replaces returns to its own, so no compound limits their chemical potentials. The Fermi level is in the middle of HSE06's gap, and each method has its own lowest charge there. The elements have r²SCAN's structures and magnetic orders in each method, but for weak moments and moves worth under 0.05 eV, and any change that r²SCAN found in a larger supercell is added in each. Unless it's noted otherwise, the r²SCAN and rev-vdW-DF2 values are VASP's, shifted by our DFT code's difference from it on single points in r²SCAN. The HSE06 value comes from the same code and supercells as its levels, with no dispersion forces. The rev-vdW-DF2 value comes from single points in VASP on r²SCAN's structures and spins, at each charge within 0.5 eV of the lowest in r²SCAN. HSE06's and rev-vdW-DF2's formation energies haven't been checked against measurements.", "r²SCAN": {"program": "VASP, shifted towards our DFT code", "charge": 1, "energy_eV": -2.03}, "HSE06": {"program": "our DFT code", "charge": 1, "energy_eV": -2.07, "by_charge_with_fermi_level_at_valence_band_top_eV": {"+1": -3.6}}, "rev-vdW-DF2": {"program": "VASP, shifted towards our DFT code", "charge": 1, "energy_eV": -1.83}, "agreement": {"on_the_sign": "they agree", "spread_eV": 0.24, "spread_as_percent_of_the_mean_size": 12}}, "explaining_quantities": {"about": "These are for the first supercell, and the charges that came out stable, except those whose energy is only an estimate. Each functional relaxes from the last one's structure, and stops once it's predicted to gain under 8 meV more (16 in r²SCAN, after its first step), so distances may be a few hundredths of an Å off its own minimum, or still the last one's. One k-point can split bonds that should be equal, by as much as 6% for a soft centre in a narrow gap, and so a splitting of that size doesn't show a real distortion. A guest's move off its site may be false too. Orbitals are Kohn–Sham ones at the supercell's one k-point, which misses the band edges, and count from that functional's own valence-band top with no correction for the cell's charge, so they aren't transition levels. The nearest atoms needn't all be bonded.", "host_band_edges_on_r²SCAN's_structure_with_the_mean_potentials_aligned": {"r²SCAN": {"valence_band_top_eV": 0.0, "conduction_band_bottom_eV": 1.76}, "HSE06": {"valence_band_top_eV": -0.96, "conduction_band_bottom_eV": 2.07}}, "host_static_permittivity_in_r²SCAN_principal_values": [9.4, 9.4, 13.0], "r²SCAN": {"moments_and_shares": "within VASP's atomic spheres", "nearest_atoms_of_the_replaced_atom_Å": {"Ga": [1.97], "Zn": [1.99, 1.99, 1.99]}, "by_charge": {"+1": {"nearest_atoms_Å": {"Zn": [2.13, 2.13, 2.16], "Ga": [2.24]}, "guest_off_its_site_Å": 0.11, "largest_move_of_a_host_atom_Å": 0.19, "the_cell's_moment_μB": 0, "highest_filled_orbital": {"eV": -0.23, "percent_on_the_guest": 0}, "lowest_empty_orbital": {"eV": 2.65, "percent_on_the_guest": 1}}}}, "HSE06": {"moments_and_shares": "Hirshfeld's and Voronoi's, in our DFT code", "nearest_atoms_of_the_replaced_atom_Å": {"Ga": [1.97], "Zn": [2.0, 2.0, 2.0]}, "by_charge": {"+1": {"nearest_atoms_Å": {"Zn": [2.12, 2.13, 2.14], "Ga": [2.29]}, "guest_off_its_site_Å": 0.14, "largest_move_of_a_host_atom_Å": 0.18, "the_cell's_moment_μB": 0, "highest_filled_orbital": {"eV": -0.23, "percent_on_the_guest": 0}, "lowest_empty_orbital": {"eV": 3.95, "percent_on_the_guest": 1}}}}, "DD-RSH-CAM": {"moments_and_shares": "Hirshfeld's and Voronoi's, in our DFT code", "nearest_atoms_of_the_replaced_atom_Å": {"Ga": [1.96], "Zn": [2.0, 2.0, 2.0]}, "by_charge": {"+1": {"nearest_atoms_Å": {"Zn": [2.11, 2.11, 2.13], "Ga": [2.3]}, "guest_off_its_site_Å": 0.15, "largest_move_of_a_host_atom_Å": 0.19, "the_cell's_moment_μB": 0, "highest_filled_orbital": {"eV": -0.15, "percent_on_the_guest": 0}, "lowest_empty_orbital": {"eV": 5.43, "percent_on_the_guest": 1}}}}}, "structure": {"host": {"relaxed_in": "r²SCAN", "relaxed_by": "our DFT code", "cell": {"a": 3.311, "c": 25.765}, "sites": [["Zn", "3a", 0, 0, 0], ["In", "3a", 0, 0, 0.2157], ["Ga", "3a", 0, 0, 0.4317], ["O", "3a", 0, 0, 0.0977], ["O", "3a", 0, 0, 0.3553], ["O", "3a", 0, 0, 0.5074], ["O", "3a", 0, 0, 0.9235]], "starting_structure": "a calculated one from the Materials Project"}, "defect_in_r²SCAN": {"supercell_vectors_Å": [[-4.966, -8.601, 0.0], [4.966, -8.601, 0.0], [-1.655, -4.779, 8.588]], "the_16_nearest_atoms_from_the_guest_by_charge_Å": {"+1": [["Zn", 1.8, 1.03, -0.48], ["Zn", 0.0, -2.08, -0.48], ["Zn", -1.82, 1.05, -0.51], ["Ga", 0.0, 0.0, 2.24], ["O", -1.6, 0.93, 1.95], ["O", 1.61, 0.92, 1.96], ["O", 0.0, -1.85, 1.96], ["O", 0.01, -1.9, -2.41], ["O", 1.65, 0.94, -2.41], ["O", -1.65, 0.95, -2.44], ["O", 1.65, 2.88, 0.11], ["O", -1.67, -2.87, 0.11], ["O", 3.33, -0.01, 0.11], ["O", -1.66, 2.89, 0.1], ["O", 1.67, -2.88, 0.11], ["O", -3.33, -0.01, 0.1]]}}}, "notes": {"on all the methods": ["Charges from +1 to −1 were calculated, in a supercell of 63 atoms whose images lie 9.9 Å apart. There, at one mean-value k-point, away from Γ, VASP relaxed 37 defect structures with PBEsol, and then, with r²SCAN, the best at each charge that the defect held. A relaxation stops, often at its first step in the second functional, once it is predicted to gain under 4 meV more in the first or 8 meV in the second (16 after its first step), and that gain is counted. One that runs out of steps may have up to 50 meV left. The size correction (after Kumagai and Oba) uses a static permittivity of 9.4 to 13.0 by axis. Of the structures in PBEsol, 4 began from random distortions on the reported site, at a charge of +1. Where PBEsol left other forms near the best there, the lowest few were relaxed in r²SCAN too. That stage found no clearly lower state that is counted. Each of three sites of O had its own search through the charges. The numbers here are for the site O2, on which the defect costs least in r²SCAN, to within 0.05 eV, at a charge of +1. Of the four sites that O has, only three were calculated.", "At a charge of −1 the extra electrons spread widely from each of the search's usual starting structures that settled in PBEsol, whose conduction band lies too low. So four distorted starting structures were relaxed again at a k-point where that band lies 1.12 eV higher. The lowest structure that kept those electrons localised was relaxed in r²SCAN at the usual k-point, but gave no such state there. A DX centre isn't ruled out.", "The levels on the other sites are only for information, and are from r²SCAN's energies in the first supercell, counted from HSE06's valence-band top. On O4 it costs 0.18 eV more in mid-gap, and has (+1/0) shallow, about 0.029 eV from the conduction-band bottom by a hydrogen-like model. On O1 it costs 0.80 eV more in mid-gap, and has (+1/0) shallow, about 0.029 eV from the conduction-band bottom by a hydrogen-like model.", "Only the nearest neighbours are listed, so longer bonds may be left out.", "An element's sites are numbered in the order in which the structure lists them.", "Every value leaves out spin–orbit coupling, which in r²SCAN narrows the host's gap by 0.02 eV (1%).", "The host was relaxed with its symmetry kept. On a coarser k-mesh that both codes took, VASP's gap with the supercell's PAW files differs from our DFT code's in HSE06 by −0.051 eV (−1.7%), and in DD-RSH-CAM by −0.065 eV (−1.5%). The conduction-band bottom is set by our DFT code's gap, so depths below it from VASP's cells would change by as much against VASP's own.", "DD-RSH-CAM's share of exact exchange comes from the electronic permittivity in r²SCAN, and wasn't made self-consistent. Fitted to the screening in the random-phase approximation on r²SCAN's bands, its inverse range is 1.45 Å⁻¹.", "The search can still miss a lower structure. In 91 settled defects of a random sample, twelve further random starting structures at each charge that they held lowered the least energy at some Fermi level by over 0.1 eV in 11, in r²SCAN's first supercell. The median of those falls was 0.4 eV (17% of the gap), and the largest 1.9 eV. Counting unstable charges too, 27 of 424 states fell by over 0.1 eV. This record's values include no such further random structures.", "To scale any error here, 0.1 eV is 3.3% of this crystal's gap in HSE06. The tests and other runs of ours that the methods' notes cite mostly used earlier builds of the programs."], "on r²SCAN": ["Aligned by the mean electrostatic potential, HSE06's valence-band top lies 0.96 eV below r²SCAN's, and its conduction-band bottom 0.32 eV above r²SCAN's, whose gap is 1.76 eV with the supercell's settings. Unless it is said below, a deep level stays put while those edges move, so its depth changes by that edge's shift.", "With r²SCAN, VASP also relaxed the states that are stable or nearly so in a larger supercell, of 175 atoms whose images lie 12.8 Å apart, and corrected them likewise. That changed their energies by −0.01 eV at +1. The results include those changes, while the structures are the first cell's. Any other charge takes the change of the nearest one that was repeated. Counting from the valence-band top, the first cell alone gave (+1/0) shallow, about 0.029 eV from the conduction-band bottom by a hydrogen-like model.", "The level (+1/0) is shallow: no deeper state of its electron was found by a search that began in PBEsol, and a hydrogen-like model with a calculated band mass of 0.23 free-electron masses binds it by roughly 0.029 eV.", "At a charge of +1, it has 3 Zn at 2.13 to 2.16 Å and 1 Ga at 2.24 Å, where O had 1 Ga at 1.97 Å and 3 Zn at 1.99 Å.", "These energies put the crystal 22 meV per atom above its competing phases of other formulas, which is within the functional's error, so it is taken as level with them, which narrows the chemical potentials' range or fixes them.", "F₂ and O₂ are taken as no richer than at 1000 K and 1 bar, and all else is at 0 K. With the Fermi level less than 2.79 eV above the valence-band top its energy is below zero, so it would form until it had pushed the Fermi level back.", "HSE06 often makes so wide a gap too narrow, by a few tenths of an eV or, in the widest, by over 2 eV, so levels may lie further from one edge or both than is given, and one just inside the true gap may be missed. The edges' error also passes into the formation energies of charged states, and of those with a shallow or localised carrier.", "The chemical potentials rest on energies at 0 K in r²SCAN, by our DFT code, of the elements, the host and any competing phases, each relaxed within its symmetry and searched for lower magnetic states in small cells. Those phases were picked from lists of known and predicted crystals by earlier calculations and learned potentials' estimates, so one may have been missed. Unmeasured cells that seem to be only the host with a little of the guest weren't counted.", "The potentials depend on a compound of which our lists have no measured structure. If it isn't really so stable, the defect would usually cost less."], "on HSE06": ["Our DFT code then relaxed the perfect cell and two of the defect's structures in HSE06, on the same lattice. The perfect cell's atoms moved by up to 0.01 Å, which gained 0.02 eV, and the defect's structures were given the same moves beforehand. The valence-band top and the gap of 3.06 eV are HSE06's by our DFT code for the crystal's own cell, whose atoms were relaxed likewise, but on a k-mesh and with its symmetry kept. That widened the gap by 0.03 eV.", "At each structure's end our DFT code searched for a lower electronic state, with the net spin free. The atoms were held in that search, so it can miss a state that is lower only once they have moved. For the states that count it found none more than 0.03 eV lower.", "With r²SCAN, VASP also relaxed the states that are stable or nearly so in a larger supercell, of 175 atoms whose images lie 12.8 Å apart, and corrected them likewise. That changed their energies by −0.01 eV at +1. HSE06 wasn't run in that cell, and its energies at those charges are given the same changes. Any other charge takes the change of the nearest one that was repeated.", "As the Fermi level rises through the gap, the defect's charge goes from +1 to 0. (+1/0) is shallow: no deeper state of its electron was found, and a hydrogen-like model with a calculated band mass of 0.23 free-electron masses binds it by roughly 0.029 eV. No negative state was found to be stable in the gap.", "Counting from the valence-band top, the study from r²SCAN's energies, in HSE06's gap of 3.03 eV on r²SCAN's structure, has (+1/0) shallow, about 0.029 eV from the conduction-band bottom by a hydrogen-like model.", "At a charge of +1, it has 3 Zn at 2.13 Å and 1 Ga at 2.29 Å, where O had 1 Ga at 1.97 Å and 3 Zn at 2.00 Å.", "In HSE06 some of the charge is in a band at a charge of 0, so that state is left out.", "The defect's own relaxation in HSE06 gained 0.03 eV at +1.", "These further numbers aren't settled. A state at a charge of 0 isn't counted, since some of the charge is in a band. If it is counted, then by HSE06's own states, at +1 and 0, (+1/0) lies 0.57 eV inside the conduction band. The energy of so spread an electron depends on the cell. At its one k-point, the perfect crystal's lowest empty level lies 0.99 eV above the conduction-band bottom, and the electron gains up to 0.18 eV by exchange with itself.", "A shallow level's depth isn't the hybrid's own, since the model takes the mass and permittivity that the study in r²SCAN used. HSE06 often makes so wide a gap too narrow, by a few tenths of an eV or, in the widest, by over 2 eV, so levels may lie further from one edge or both than is given, and one just inside the true gap may be missed."], "on DD-RSH-CAM": ["Our DFT code then relaxed the perfect cell and two of the defect's structures in DD-RSH-CAM, on the same lattice. The perfect cell's atoms moved by up to 0.02 Å, which gained 0.06 eV, and the defect's structures were given the same moves beforehand. The valence-band top and the gap of 4.49 eV are DD-RSH-CAM's by our DFT code for the crystal's own cell, whose atoms were relaxed likewise, but on a k-mesh and with its symmetry kept. That widened the gap by 0.06 eV. DD-RSH-CAM's share of exact exchange falls from 100% at short range to 24% at long range, which is the inverse of the crystal's electronic permittivity, and is half way between at 0.3 Å.", "At each structure's end our DFT code searched for a lower electronic state, with the net spin free. The atoms were held in that search, so it can miss a state that is lower only once they have moved. For the states that count it found none more than 0.03 eV lower.", "With r²SCAN, VASP also relaxed the states that are stable or nearly so in a larger supercell, of 175 atoms whose images lie 12.8 Å apart, and corrected them likewise. That changed their energies by −0.01 eV at +1. DD-RSH-CAM wasn't run in that cell, and its energies at those charges are given the same changes. Any other charge takes the change of the nearest one that was repeated.", "As the Fermi level rises through the gap, the defect's charge goes from +1 to 0. (+1/0) is shallow: no deeper state of its electron was found, and a hydrogen-like model with a calculated band mass of 0.23 free-electron masses binds it by roughly 0.029 eV. No negative state was found to be stable in the gap.", "Counting from the valence-band top, the study from r²SCAN's energies, in HSE06's gap of 3.0 eV, has (+1/0) shallow, about 0.029 eV from the conduction-band bottom by a hydrogen-like model.", "At a charge of +1, it has 3 Zn at 2.12 Å and 1 Ga at 2.30 Å, where O had 1 Ga at 1.96 Å and 3 Zn at 2.00 Å.", "In DD-RSH-CAM some of the charge is in a band at a charge of 0, so that state is left out.", "The defect's own relaxation in DD-RSH-CAM gained 0.04 eV at +1.", "These further numbers aren't settled. A state at a charge of 0 isn't counted, since some of the charge is in a band. If it is counted, then by DD-RSH-CAM's own states, at +1 and 0, (+1/0) lies 0.28 eV inside the conduction band. The energy of so spread an electron depends on the cell. At its one k-point, the perfect crystal's lowest empty level lies 1.03 eV above the conduction-band bottom, and the electron gains up to 0.48 eV by exchange with itself.", "A shallow level's depth isn't the hybrid's own, since the model takes the mass and permittivity that the study in r²SCAN used. In our tests on oxides of Zn, Cd or main-group metals, DD-RSH-CAM's gap was usually wider than the measured one, in nine of them by 0.7 eV on average. So this gap may be too wide, and levels may lie nearer one edge or both than is given."]}, "run_times": ["HSE06 single point, with a search for lower states, in our DFT code (63 atoms): 18 s on one H100.", "HSE06 relaxation, with a search for lower states, in our DFT code, 2 runs (63 atoms): 13 to 15 s each on one H100.", "HSE06 band edges of the host in our DFT code (7 atoms): 11 s on 16 vCPUs (AMD EPYC).", "HSE06 relaxation of the host's own cell in our DFT code (7 atoms): 36 s on 8 vCPUs (AMD EPYC).", "HSE06 band edges of the host in our DFT code (7 atoms): 19 s on 8 vCPUs (AMD EPYC).", "HSE06 relaxation, with a search for lower states, in our DFT code (63 atoms): 21 s on one H200.", "DD-RSH-CAM single point, with a search for lower states, in our DFT code (63 atoms): 24 s on one H100.", "DD-RSH-CAM relaxation, with a search for lower states, in our DFT code, 2 runs (63 atoms): 16 to 21 s each on one H200.", "DD-RSH-CAM band edges of the host in our DFT code (7 atoms): 19 s on 16 vCPUs (AMD EPYC).", "DD-RSH-CAM relaxation of the host's own cell in our DFT code (7 atoms): 60 s on 8 vCPUs (AMD EPYC).", "DD-RSH-CAM band edges of the host in our DFT code (7 atoms): 63 s on 8 vCPUs (Intel Xeon).", "DD-RSH-CAM relaxation, with a search for lower states, in our DFT code (63 atoms): 26 s on one H100.", "HSE06 single point of a reference in our DFT code, 2 runs (2 atoms): 5 to 10 s each on 8 vCPUs (AMD EPYC).", "r²SCAN single point, with a search for lower states, in our DFT code, 2 runs (63 atoms): 31 to 41 s each on 8 vCPUs (AMD EPYC).", "r²SCAN single point of a reference in our DFT code, 2 runs (2 atoms): 5 to 12 s each on 8 vCPUs (AMD EPYC)."]}